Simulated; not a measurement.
{"formula": "ZnSeO3", "space_group": "Pnma", "property": "quasiparticle band gap", "method": {"name": "G₀W₀ from r²SCAN, without phonons or spin–orbit coupling, but for the values that name the coupling", "program": "dft", "known_error": "In our tests on 25 oxides such as SnO₂, CaO and LaAlO₃, G₀W₀ from r²SCAN missed 12 measured band gaps by 0.4 eV on average, either way, and lay 0.3 above 13 edges of absorption."}, "notes": ["For the gap with spin–orbit coupling, each band edge is moved as the coupling moves it in r²SCAN.", "Excitons absorb light below this gap: by some tens of meV in a covalent semiconductor, by up to several tenths of an eV in an oxide, and by 1 to 4 eV where molecular ions or separate groups, such as NO₂⁻ or VO₄³⁻, hold them.", "The DFT code gives the quasiparticle levels, and our own scripts extrapolate them in plane waves and k-points and interpolate them onto a denser mesh of k-points.", "Coordinates of k are in the reciprocal axes of the conventional cell.", "The remaining notes are on the crystal's structure and ground state.", "A real form can lie above another if it is made at high pressure or temperature. DFT can also misrank two forms, as r²SCAN puts rutile above anatase, and hcp Co above bcc."], "caution": "The crystal's structure or ground state is in some doubt; see the notes after the results.", "structure": {"cell": {"a": 5.929, "b": 7.661, "c": 5.046}, "sites": [["Zn", "4a", 0, 0, 0], ["Se", "4c", 0.0271, 0.25, 0.484], ["O", "4c", 0.0743, 0.25, 0.8203], ["O", "8d", 0.1878, 0.0777, 0.3679]], "relaxed_in": "r²SCAN", "starting_structure": "a calculated one from the Materials Project"}, "values": {"band_gap_eV": 5.89, "gap_type": "indirect", "valence_top_at": "zone-boundary point k = (0, 0.5, 0)", "conduction_bottom_at": "near k = (0.24, 0, 0)", "least_direct_gap_eV": 6.13, "least_direct_gap_at": "near k = (0.18, 0, 0)", "numerical_error_eV": 0.09, "quasiparticle_weight_at_valence_top": 0.79, "quasiparticle_weight_at_conduction_bottom": 0.83, "gap_between_the_same_states_in_r²SCAN_eV": 4.19, "gap_between_the_same_states_with_bare_exchange_eV": 12.8, "band_gap_with_spin_orbit_eV": 5.89, "least_direct_gap_with_spin_orbit_eV": 6.13}, "ground_state": {"method": "r²SCAN", "program": "dft", "energy_above_hull_meV_per_atom": 44, "band_gap_eV": 4.19, "magnetic_order": "none"}, "notes_on_the_results": {"notes": ["On 32 k-points, with the screening and the empty bands cut off at 100 eV, G₀W₀'s gap is an unconverged 5.57 eV. Extrapolating the mesh, from 16 and 32 points, changes that by 0.00 eV. Extrapolating the basis, by runs with harder PAW files and cutoffs of up to 260 eV on a coarser mesh, and by a remainder that is fitted to higher cutoffs in small cells, changes it by +0.33 eV. An edge lies between the mesh's points, where the correction is interpolated. The numerical error is about ±0.09 eV, mostly from the basis.", "Spin–orbit coupling changes r²SCAN's gap by under 0.02 eV.", "The remaining notes are on the crystal's structure and ground state.", "The crystal lies 44 meV per atom above another structure of this formula, a measured one (COD 9017370) in space group Pbca."]}, "run_times": {"this_property": ["G₀W₀@r²SCAN quasiparticle energies with their ground state, 4 runs (20 atoms): from 12 s (2 k-points, 612 bands, 100 eV screening cutoff) to 43 s (16 k-points, 612 bands, 100 eV screening cutoff) on 4 vCPUs (AMD EPYC), summing to 2.0 min.", "G₀W₀@r²SCAN quasiparticle energies with their ground state, 2 runs (20 atoms): 22 s (32 k-points, 612 bands, 100 eV screening cutoff) and 30 s (2 k-points, 2,290 bands, 260 eV screening cutoff) on 16 vCPUs (AMD EPYC).", "r²SCAN single point with band energies, 2 runs (20 atoms, 54 k-points): 11 s (bands at 7 k-points) and 12 s (bands at 1 k-point) on 4 vCPUs (AMD EPYC).", "r²SCAN+SOC single point with band energies (20 atoms, 54 k-points, with a search for the band edges over many further k-points): 16 s on 16 vCPUs (AMD EPYC).", "Together these used 28 vCPU-minutes."]}}